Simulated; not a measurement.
{"formula": "Sc3TiAs4", "space_group": "Cmmm", "property": "electric field gradients and quadrupole couplings", "method": {"name": "r²SCAN", "program": "dft", "known_error": "In our tests on 74 crystals, 83 quadrupole couplings of various elements lay typically 10% from the measured ones, and within 25% four times in five, though small ones can be far off."}, "notes": ["The gradients are for atoms at rest. Vzz is the tensor's principal value of largest size. A coupling is the size of eQVzz/h, for the isotope's tabulated quadrupole moment Q (Stone, IAEA, INDC(NDS)-0833, 2021). A site's number counts its element's sites in the structure's order."], "caution": "Some of these results are doubtful; see the notes after them.", "structure": {"cell": {"a": 7.645, "b": 10.766, "c": 3.804}, "sites": [["Sc", "2a", 0, 0, 0], ["Sc", "4f", 0.25, 0.25, 0.5], ["Ti", "2b", 0.5, 0, 0], ["As", "4h", 0.2592, 0, 0.5], ["As", "4i", 0, 0.2548, 0]], "relaxed_in": "r²SCAN", "starting_structure": "a calculated one from the Alexandria database"}, "values": {"sites": {"Sc1": {"Vzz_1e21_V_per_m2": 0.36, "asymmetry": 0.65, "isotope": "45Sc", "quadrupole_coupling_size_MHz": 1.92, "highest_NQR_line_MHz": 0.392}, "Sc2": {"Vzz_1e21_V_per_m2": 0.38, "asymmetry": 0.77, "isotope": "45Sc", "quadrupole_coupling_size_MHz": 2.03, "highest_NQR_line_MHz": 0.409}, "Ti": {"Vzz_1e21_V_per_m2": 0.65, "asymmetry": 0.13, "isotope": "49Ti", "quadrupole_coupling_size_MHz": 3.88, "highest_NQR_line_MHz": 0.831}, "As1": {"Vzz_1e21_V_per_m2": -2.89, "asymmetry": 0.1, "Vzz_axis": "along b (towards a neighbouring Sc)", "isotope": "75As", "quadrupole_coupling_size_MHz": 21.7, "highest_NQR_line_MHz": 10.9}, "As2": {"Vzz_1e21_V_per_m2": 2.85, "asymmetry": 0.13, "Vzz_axis": "along b (along its bonds to Sc and Ti)", "isotope": "75As", "quadrupole_coupling_size_MHz": 21.4, "highest_NQR_line_MHz": 10.7}}}, "ground_state": {"method": "r²SCAN", "program": "dft", "energy_above_hull_meV_per_atom": 32, "magnetic_order": "none"}, "notes_on_the_results": {"notes": ["By Löwdin's projections, As1's p orbital along the axis of Vzz holds 1.38 electrons, and the two across it 1.35 each on average; As2's p orbital along the axis of Vzz holds 1.36 electrons, and the two across it 1.38 each on average. These counts move charge from anions to cations, so they compare only between sites with like neighbours, and to about 0.03 electron. In our tests an imbalance of under 0.2 electron followed the gradient poorly.", "At Sc1, Sc2 and Ti, a coarser mesh of k-points may change the gradient by up to a quarter, or by 0.04 × 10²¹ V/m² where it is small."]}, "run_times": {"this_property": ["r²SCAN single point with electric field gradients, 2 runs (8 atoms): 13 s (1,152 k-points) and 23 s (2,496 k-points) on 16 vCPUs (AMD EPYC).", "r²SCAN single point (8 atoms, 600 k-points): 29 s on 4 vCPUs (AMD EPYC).", "Together these used 12 vCPU-minutes."]}}